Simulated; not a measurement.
{"formula": "Ce3Au3Sb4", "space_group": "I-43d", "property": "effective masses", "method": {"name": "r²SCAN+rVV10 without spin–orbit coupling or phonons, as the bare bands' conductivity masses, averaged over each edge's carriers at 300 K", "program": "The DFT code and BoltzTraP2 26.3.1", "known_error": "We have no test on magnets or on bands as narrow as its holes', whose masses depend strongly on the functional, and whose real carriers often hop as small polarons."}, "notes": ["The distance to the next band is the least at one k-point, among the states within 0.1 eV of the edge.", "The masses are averaged over magnetic domains.", "A density-of-states mass is that of one band with both spins which would hold as many carriers.", "Spin–orbit coupling on its heavy atoms can change the masses markedly.", "The moments are held in their order, which a real crystal may have lost at 300 K. Another order, even of nearly the same energy, can halve or double a heavy mass.", "Coordinates of k are in the reciprocal axes of the conventional cell.", "The remaining notes are on the crystal's structure and ground state.", "r²SCAN leaves the 4f electron of trivalent Ce at the Fermi level, which can make an insulator a metal. A partly filled 4f shell has several states in r²SCAN, and a calculation can end in one that is up to 0.1 eV per atom above the lowest.", "In our tests on intermetallic compounds and pnictides of trivalent Ce, HSE06 narrowed the gap in over a third, and widened it in most others. So the gap in r²SCAN+rVV10 can be too wide as well as too narrow.", "r²SCAN+rVV10 can choose the wrong magnetic order, or give one to a crystal that really has none."], "caution": "Some of these results are doubtful; see the notes after them.", "structure": {"cell": {"a": 10.081}, "sites": [["Ce", "12a", 0.375, 0, 0.25], ["Au", "12b", 0.875, 0, 0.25], ["Sb", "16c", 0.0854, 0.0854, 0.0854]], "relaxed_in": "r²SCAN+rVV10", "starting_structure": "a calculated one from the Open Quantum Materials Database"}, "values": {"electron_mass_mₑ": 0.49, "electron_density_of_states_mass_mₑ": 0.35, "effective_density_of_conduction_states_at_300_K_per_cm3": 5.1e+18, "conduction_bottom_at": "Γ", "distance_to_the_next_conduction_band_of_its_spin_eV": 0.0, "distance_to_the_conduction_bottom_of_the_other_spin_eV": 0.06, "hole_mass_mₑ": 9.7, "hole_density_of_states_mass_mₑ": 7.3, "effective_density_of_valence_states_at_300_K_per_cm3": 4.9e+20, "valence_top_at": "near k = (0.28, 0.28, 0)", "distance_to_the_next_valence_band_of_its_spin_eV": 0.0, "distance_to_the_valence_top_of_the_other_spin_eV": 0.04}, "ground_state": {"method": "r²SCAN+rVV10", "program": "dft", "energy_above_hull_meV_per_atom": 0, "magnetic_order": "ferrimagnetic", "kind_of_order_is_decided_in_this_method": false}, "notes_on_the_results": {"notes": ["The gap of these bands, 0.39 eV, is well under HSE06's, 0.91, so their edges may be other states than the real ones, or have other shapes.", "The conduction band may be cerium's 4f, which r²SCAN misplaces.", "The remaining notes are on the crystal's structure and ground state.", "The magnetic order is undecided, since the states that were compared may fill their orbitals differently.", "The ground state's band edges weren't searched for again with spin–orbit coupling, so its gap with that may be too wide."]}, "run_times": {"this_property": ["r²SCAN+rVV10 single point with band energies, with its SCF unconverged, 14 runs (20 atoms, 128 k-points, spin-polarised): from 15 min (bands at 33 k-points) to 34 min (bands at 320 k-points) on 16 vCPUs (AMD EPYC), summing to 6.1 h.", "r²SCAN+rVV10 single point with band energies, 7 runs (20 atoms, 128 k-points, spin-polarised): from 50 min (bands at 240 k-points) to 60 min (bands at 1 k-point) on 32 vCPUs (AMD EPYC), summing to 6.2 h.", "BoltzTraP2, band interpolation and Boltzmann transport (20 atoms, 27 bands, 603 irreducible k-points): 26 s on 4 vCPUs (AMD EPYC).", "Together these used 298 vCPU-hours."]}}